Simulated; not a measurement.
{"formula": "ScPO4", "space_group": "I4_1/amd", "property": "orbital make-up of the electronic states", "method": {"name": "r²SCAN, with Löwdin's projections of the states", "program": "our DFT code", "known_error": "In our tests on 61 crystals, our DFT code and VASP agreed within 0.05 eV on a centre and 1 point on a share nine times in ten, but another choice of orbitals often changes a share by 10 to 60% of itself, and typically moves a centre by 0.1 eV, or by 0.3 for an early metal's d and 0.7 for a metal's p."}, "notes": ["Our DFT code projects the states on free atoms' orbitals, made orthogonal by Löwdin's method, and our own script averages over energy, so counts and shares are approximate.", "A shell's centre is the mean energy of the middle 80% of its filled states, over all its element's atoms, and its marks are the means around their 10% and 90% points. Its count includes its share of the bonds, so a formally empty shell has one too.", "What a shell has below the lowest energy that is counted, as in the 2s bands of N, O and F, is left out, so its count can be short.", "Energies are from the valence-band top, and states are counted down to −12 eV. A shell may have gaps between its marks, so its centre is a mean and needn't be a level. Weight in a distant band can pull a mark far out, and the centre too.", "The shares of the highest filled and the lowest empty state are means over any states that are degenerate with them. Those within 0.3 eV can differ, since a flatter band nearby can outweigh that state.", "The rest of the states lies in shells that aren't named, such as most elements' outer s, or in no orbital, as between the atoms. Most metals' empty p shells aren't projected on, so their neighbours' counts and shares take in part of that weight.", "The d shell of Sc is wide enough to take in part of the neighbours' states, so its weight in the filled states can be too high.", "The remaining notes are on the crystal's structure and ground state.", "The gap in r²SCAN is typically 20 to 30% too narrow, by our tests."], "structure": {"origin_choice": 2, "cell": {"a": 6.591, "c": 5.793}, "sites": [["Sc", "4a", 0, 0.75, 0.125], ["P", "4b", 0, 0.25, 0.375], ["O", "16h", 0, 0.0698, 0.2066]], "relaxed_in": "r²SCAN", "starting_structure": "a measured one from the Crystallography Open Database"}, "values": {"filled_shells": {"Sc 3d": {"electrons_per_atom": 1.1, "centre_eV": -3.32, "lower_mark_eV": -6.4, "upper_mark_eV": -1.0}, "P 3p": {"electrons_per_atom": 1.0, "centre_eV": -5.23, "lower_mark_eV": -6.0, "upper_mark_eV": -3.1}, "O 2p": {"electrons_per_atom": 5.0, "centre_eV": -2.85, "lower_mark_eV": -6.2, "upper_mark_eV": -0.6}}, "shares_within_0.3_eV_of_the_valence_band_top_percent": {"O 2p": 98, "Sc 3d": 1, "the rest": 1}, "shares_within_0.3_eV_of_the_conduction_band_bottom_percent": {"Sc 3d": 90, "O 2p": 5, "P 3p": 3, "the rest": 2}, "shares_of_the_highest_filled_state_percent": {"O 2p": 99, "the rest": 1}, "shares_of_the_lowest_empty_state_percent": {"Sc 3d": 91, "P 3p": 4, "O 2p": 3, "the rest": 3}}, "ground_state": {"method": "r²SCAN", "program": "our DFT code", "energy_above_hull_meV_per_atom": 0, "magnetic_order": "none"}, "run_times": {"this_property": ["Our DFT code, r²SCAN single point with density of states (12 atoms, 6×6×6 k-mesh, 13×13×13 k-mesh for the density of states): 6 s on 16 vCPUs (AMD EPYC)."]}}